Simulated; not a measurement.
{"material": "amorphous Ca₅₉Zr₂₀Ti₁₆P₅", "nominal_atomic_percent": {"Ca": 59.0, "P": 5.0, "Ti": 16.0, "Zr": 20.0}, "how_its_cells_were_made": "The learned potential PET-MAD-S 1.6 cooled 6 melts of about 100 atoms (starting temperature 1900 to 2400 K) at 21 to 26 K/ps, with its pressure corrected to DFT's, to 45% of their starting temperature, and then to 300 K in a few ps. VASP, in r²SCAN at one k-point, without spin, then relaxed each glass's atoms and volume at 0 K. So fast a quench leaves more disorder than a real glass has, and the composition may really crystallise or unmix.", "caution": "Some of these results are doubtful; see the notes after them.", "cells": 6, "density": {"method": "The volume that VASP's r²SCAN gave after the learned potential's quench.", "known_error": "Against 31 measured amorphous metals it was 3% high on average, and its root-mean-square error in a change was 9%.", "g_per_cm3": 2.57}, "resistivity": {"method": "Calculated by the Kubo–Greenwood formula, in r²SCAN without spin, by our plane-wave PAW DFT code, at 500 eV on a shifted 3×3×3 mesh. The formula's delta function is broadened to a half-width of 0.1 eV at 1/e of its height. The cells' conductivities are averaged over the axes and then over the cells. The structure is VASP's relaxed one, with no thermal motion, so the temperature enters only by the Fermi function. Spin–orbit coupling, localisation beyond the cell, and a real sample's impurities, voids and surfaces are left out.", "known_error": "It narrowly missed our bar on 93 measured amorphous metals with under 40% of Mn, Fe and Co. It was about 10% low on average, and the root-mean-square error of the logarithm was 26% (32% among films), against 53% for one constant. By a split made afterwards, the 71 that are based on transition metals give 21% against 28%, with 83% of clearly different pairs in the right order, where our bar is 85%. All ten that measure over 300 µΩ cm came out at 0.4 to 0.7 of that. Only one of the 93 held nitrogen, and none was a boride or phosphide of an early transition metal.", "numerical_tests": "In tests on other cells, a 4×4×4 mesh moved seven resistivities by −2 to +7%. In PBEsol, 200 atoms moved three glasses' by about 1%, and raised a better conductor's by 19%. Our own sum on VASP's matrix elements agreed within 3% in three cells, in r²SCAN and PBEsol.", "cautions": ["Some of these results are doubtful; see the notes after them."], "at_300_k_microohm_cm": 159.0, "its_standard_error_over_the_cells": 2.0, "by_cell_microohm_cm": {"1": 156.0, "2": 158.0, "3": 154.0, "4": 165.0, "5": 165.0, "6": 155.0}, "at_other_broadenings_microohm_cm": {"0.05 eV": 164.0, "0.2 eV": 162.0, "0.4 eV": 182.0}, "notes_on_the_results": {"cautions": ["In cell 1, the program found no broadening at which the conductivity is level at 300 K.", "Among the checked alloys that were calculated at 100 to 200 µΩ cm, one constant did as well as this method (22%), so a small difference from another such alloy may not be real."]}}, "thermal_conductivity": {"method": "The electrons' part is from the same Kubo–Greenwood sums, in r²SCAN without spin, by our plane-wave PAW DFT code. The vibrations' part is by the harmonic theory of Allen and Feldman, in r²SCAN without spin, by our plane-wave PAW DFT code. That relaxed the atoms of cells 1 and 2 again, and found the force constants by perturbation theory, at 500 eV and Γ with the levels smeared by 0.2 eV. They were interpolated to 4×4×4 wavevectors, and the theory's delta function was given a standard deviation of 0.43 to 0.44 meV. The structure is frozen at every temperature. Anharmonicity and the long free paths of sound waves are left out.", "known_error": "It failed our check on 17 totals from laboratories, with a root-mean-square error of the logarithm of 44%, against 42% for a guess from one resistivity for all. Without one paper's three Fe–Sn films, whose values are indirect, those are 27 and 39%. By a split made afterwards, the seven non-magnetic ones, all bulk glasses of Zr or Pd, give 9 and 15%, but are too few to judge by. The electrons' part has the resistivity's error. In five non-magnetic glasses the vibrations' part was 0.4 to 0.8 of what the measured total leaves after the Wiedemann–Franz law. Only room temperature was compared.", "cautions": ["Some of these results are doubtful; see the notes after them."], "total_at_300_k_w_per_m_k": 4.97, "electrons_part_at_300_k_w_per_m_k": 4.57, "their_lorenz_number_v2_per_k2": 2.42e-08, "vibrations_part_at_300_k_w_per_m_k": 0.4, "total_by_temperature_w_per_m_k": {"100 K": 1.87, "150 K": 2.68, "200 K": 3.45, "250 K": 4.22, "300 K": 4.97, "400 K": 6.47, "500 K": 7.95, "600 K": 9.42}, "notes_on_the_results": {"cautions": ["In cell 1, some interpolated modes away from Γ are imaginary, and are left out."]}}, "thermopower": {"method": "The same Kubo–Greenwood sums, in r²SCAN without spin, by our plane-wave PAW DFT code.", "known_error": "It isn't converged in the mesh or the broadening, and halving or doubling that flipped its sign in about a third of 270 alloys. In three papers' nine glasses, eight of them based on Ca or Ga, its sign was right, and its root-mean-square error was 4 µV/K, against 6 for guessing zero. It didn't follow their changes with composition.", "at_300_k_microvolt_per_k": 2.1, "its_standard_error_over_the_cells": 1.0, "at_other_broadenings_microvolt_per_k": {"0.05 eV": 1.8, "0.2 eV": 0.4}}, "density_of_states": {"method": "Our sums over the same levels, in r²SCAN without spin, by our plane-wave PAW DFT code, each broadened by exp(−x²/s²) with s = 0.15 eV, and counting both spins.", "known_error": "It wasn't checked against measurements. A measured Sommerfeld coefficient is larger than the bare one, by the electrons' coupling to vibrations and spins.", "at_the_fermi_level_per_ev_and_atom": 1.1, "bare_sommerfeld_coefficient_mj_per_k2_and_mole_of_atoms": 2.6, "by_depth_below_the_fermi_level_per_ev_and_atom": {"0.5 eV": 1.07, "1 eV": 0.95, "1.5 eV": 0.87, "2 eV": 0.64, "2.5 eV": 0.37, "3 eV": 0.28, "3.5 eV": 0.31, "4 eV": 0.27, "4.5 eV": 0.14, "5 eV": 0.08, "5.5 eV": 0.0, "6 eV": 0.0, "6.5 eV": 0.0, "7 eV": 0.0, "7.5 eV": 0.0, "8 eV": 0.0}}, "thermodynamics": {"method": "Our harmonic sums over the modes of cells 1 and 2, in r²SCAN without spin, by our plane-wave PAW DFT code, at constant volume and with no part for electrons or spins.", "known_error": "They weren't checked against measurements. They leave out anharmonicity, expansion, the glass transition and the configurational entropy.", "heat_capacity_j_per_g_k": {"100 K": 0.353, "150 K": 0.417, "200 K": 0.445, "250 K": 0.46, "300 K": 0.468, "400 K": 0.477, "500 K": 0.481, "600 K": 0.483}, "vibrational_entropy_at_300_k_j_per_k_and_mole_of_atoms": 39.3, "zero_point_energy_mev_per_atom": 25.3}, "notes_on_the_results": {"caution": ["Some or all of this alloy's cells have partly unmixed, into domains about as wide as a cell. So the values can depend on the cell's size, and needn't be a uniform glass's."]}, "run_times": ["r²SCAN ground state and Kubo–Greenwood sums in our DFT code, 6 runs (98 to 102 atoms): 567 to 631 s each on 16 vCPUs (AMD EPYC).", "r²SCAN relaxation, perturbation theory and Allen–Feldman sums in our DFT code, 2 runs (98 to 102 atoms): 4,374 to 5,314 s each on 16 vCPUs (AMD EPYC)."]}